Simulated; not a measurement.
{"formula": "CuMgVO4", "space_group": "Cmcm", "property": "point defect", "of": {"defect": "N on O's site", "site": ["O", "8f", 0, 0.2412, 0.5299]}, "method": {"name": "DD-RSH-CAM supercell at one k-point, with the atoms held where r²SCAN left them after a search in PBEsol, and corrected for its size", "program": "VASP 6.6.1, with our DFT code for the band gap and the permittivities, and pydefect 0.10.1 for the correction", "known_error": "Four deep acceptors' levels were 0.4 to 1.2 eV deeper than measured."}, "notes": ["Only the nearest neighbours are listed, so longer bonds may be left out.", "The remaining notes are on the crystal's structure and ground state.", "r²SCAN binds monovalent Cu in oxides too weakly against divalent Cu and the metal, by about 0.1 eV for each Cu atom in our test against measurement. So it makes Cu₂O unstable against CuO and Cu, though the real one is stable.", "r²SCAN puts Cu's and Ag's filled d levels too high, so such a compound's gap is typically 0.8 to 1.5 eV too narrow, and can close."], "caution": "Some of these results are doubtful; see the notes after them.", "structure": {"cell": {"a": 5.7, "b": 8.624, "c": 6.246}, "sites": [["Cu", "4c", 0, 0.3362, 0.25], ["Mg", "4a", 0, 0, 0], ["V", "4c", 0, 0.6436, 0.25], ["O", "8f", 0, 0.2412, 0.5299], ["O", "8g", 0.2479, 0.0231, 0.25]], "relaxed_in": "r²SCAN", "starting_structure": "a calculated one from the Materials Project"}, "values": {"host_band_gap_eV": 4.08, "stable_charges": [0, -1], "further_charges_may_be_stable": true, "transition_levels": [{"charges": "0/-1", "above_valence_band_eV": 2.7, "below_conduction_band_eV": 1.38}]}, "ground_state": {"method": "r²SCAN", "program": "our DFT code", "energy_above_hull_meV_per_atom": 19, "magnetic_order": "none"}, "notes_on_the_results": {"notes": ["Charges from +1 to −1 were calculated, in a supercell of 84 atoms whose images lie 9.6 Å apart. There, at one mean-value k-point, away from Γ, VASP relaxed ten defect structures with PBEsol, and then, with r²SCAN, the best at each charge that the defect held. A relaxation stops, often at its first step in the second functional, once it is predicted to gain under 4 meV more in the first or 8 meV in the second, and that gain is counted. One that runs out of steps may have up to 50 meV left. The size correction (after Kumagai and Oba) uses a static permittivity of 9.6 to 16.5 by axis. Of two sites it is on the one that is lowest at a charge of −1, by 0.08 eV in PBEsol. Its other charges were started only there, and on another site its levels may differ.", "VASP then ran DD-RSH-CAM on three of the defect's structures and on the perfect cell, with the atoms held. Those are the states that were stable in r²SCAN or might become so, and the hybrid hasn't tested any other charge. The valence-band top is the perfect cell's highest level, moved by r²SCAN's step from its k-point to the true top, and the gap of 4.1 eV is DD-RSH-CAM's by our DFT code. DD-RSH-CAM's share of exact exchange falls from 100% at short range to 18% at long range, which is the inverse of the crystal's electronic permittivity, and is half way between at 0.3 Å. Where a band edge is made of d levels whose shell isn't full, DD-RSH-CAM's gap can be far too wide: by 1 to 3 eV in the monoxides from MnO to NiO (Liu et al., 2020, J. Phys.: Condens. Matter 32, 015502). In our tests it is 0.7 eV too wide in TiO₂, whose shell is empty, and in LiCoO₂, whose cobalt has no moment, it is 6.5 eV where HSE06 gives 4.2. In our tests DD-RSH-CAM gives Cu₂O its measured gap, but makes those of CuCl, CuBr and CuI 0.5 to 0.8 eV too wide.", "As the Fermi level rises through the gap, the defect's charge goes from 0 to −1. (0/−1) lies 2.70 eV above the valence-band top and 1.38 eV below the conduction-band bottom. No positive state was found to be stable in the gap (but no starting structure put a second hole into the first one's distortion).", "Counting from the valence-band top, the study from r²SCAN's energies, in HSE06's gap of 2.6 eV, has (0/−1) at 0.75 eV. That puts (0/−1) 1.89 eV below HSE06's conduction-band bottom. That study's energy at a charge of 0 isn't plain r²SCAN's, whose self-interaction tends to spread a carrier. The trapped hole's energy is taken from its orbital, as calculated in the same structure without that carrier.", "At a charge of −1, it has 1 V at 1.68 Å and 1 Cu at 1.85 Å, where O had 1 V at 1.70 Å and 1 Cu at 1.93 Å. At a charge of 0, with one unpaired electron and 86% of the atoms' spin on one Cu, it has 1 V at 1.72 Å and 1 Cu at 1.87 Å, where O had 1 V at 1.70 Å and 1 Cu at 1.93 Å, and one Cu atom has moved 0.9 Å towards the defect's site.", "At a charge of 0, DD-RSH-CAM leaves a force of 2.5 eV/Å, net of any in the perfect cell, on an atom, so that state might gain up to some tenths of an eV by relaxing. With self-interaction taken out, the study in r²SCAN traps a hole 0.75 eV from the valence-band top, at a charge of 0. Methods can differ by half an eV or more on such a carrier, even on one structure."]}, "run_times": {"this_property": ["Our DFT code, r²SCAN DFPT permittivity and Born charges with their ground state (14 atoms, 128 k-points, further k-points of its own for the field's response): 15 s on 16 vCPUs (AMD EPYC).", "Our DFT code, RPA@r²SCAN dielectric matrix at one q-point with its ground state (14 atoms, 4 k-points, 640 empty bands, 150 eV screening cutoff): 10 s on 16 vCPUs (AMD EPYC).", "Our DFT code, DD-RSH-CAM single point (14 atoms, 180 k-points): 82 s on 16 vCPUs (AMD EPYC).", "Our DFT code, DD-RSH-CAM's screened stand-in single point with band energies (14 atoms, 180 k-points, bands at 3 k-points): 2.9 min on 16 vCPUs (AMD EPYC).", "Our DFT code, r²SCAN single point (14 atoms, 60 k-points): 9 s on 4 vCPUs (AMD EPYC).", "Our DFT code, HSE06 single point with band energies (14 atoms, 180 k-points, bands at 3 k-points): 1.7 min on 16 vCPUs (AMD EPYC).", "Our DFT code, r²SCAN single point with band energies (14 atoms, 180 k-points, bands at 4 k-points): 14 s on 4 vCPUs (AMD EPYC).", "Our DFT code, r²SCAN DFPT Γ-point phonons, permittivity and Born charges with their ground state (14 atoms, 128 k-points, further k-points of its own for the field's response): 36 s on 16 vCPUs (AMD EPYC).", "pydefect, finite-size charge corrections, 17 runs: 2 to 5 s each on 4 vCPUs (AMD EPYC), summing to 54 s.", "Its runs, timed or not, include those on the perfect crystal, and the semilocal search for the defect's structures."]}}